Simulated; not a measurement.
{"formula": "Hg2C2S3I4", "space_group": "P2_1/c", "property": "Bader charges", "method": {"name": "r²SCAN+rVV10, with Bader's analysis of the density", "program": "our DFT code", "known_error": "In our tests on over 100 crystals, our DFT code's and VASP's mean charges of an element differed by 0.01 e in the median, and by about 0.3 e at most, in perchlorates, where our DFT code's match a calculation with all the electrons."}, "notes": ["Sites are numbered by element in the order of the structure's list, and are given only where an element's atoms differ by 0.05 e or more.", "A Bader charge is not an oxidation state: in a salt it's usually smaller, and in an alloy it also counts how the atoms share the space.", "Our own script averages the atoms' charges, and gives any maximum of the density on a bond between two like atoms of a non-metal or metalloid to those atoms.", "The values leave out spin–orbit coupling.", "The remaining notes are on the crystal's structure and ground state.", "The gap in r²SCAN+rVV10 is typically 20 to 30% too narrow, by our tests.", "With spin–orbit coupling a gap in r²SCAN+rVV10 is usually too narrow, so it needn't be nearer the real one than the gap without."], "caution": "The crystal's structure or ground state is in some doubt; see the notes after the results.", "structure": {"cell": {"a": 8.593, "b": 11.234, "c": 13.418, "beta": 91.59}, "sites": [["Hg", "4e", 0.0124, 0.2268, 0.3354], ["Hg", "4e", 0.2687, 0.0308, 0.014], ["C", "4e", 0.2555, 0.5052, 0.0914], ["C", "4e", 0.4752, 0.5472, 0.9717], ["S", "4e", 0.0895, 0.5022, 0.1533], ["S", "4e", 0.2942, 0.6036, 0.9966], ["S", "4e", 0.4012, 0.0965, 0.6182], ["I", "4e", 0.0404, 0.1754, 0.0758], ["I", "4e", 0.2463, 0.6402, 0.701], ["I", "4e", 0.3242, 0.2247, 0.3419], ["I", "4e", 0.4202, 0.6037, 0.3798]], "relaxed_in": "r²SCAN+rVV10", "starting_structure": "a measured one from the Crystallography Open Database"}, "values": {"mean_charges_e": {"Hg": 0.47, "C": -0.51, "S": 0.37, "I": -0.26}, "charges_of_unlike_sites_e": {"C1": -0.66, "C2": -0.35, "S1": 0.18, "S2": 0.46, "S3": 0.48, "I1": -0.27, "I2": -0.26, "I3": -0.29, "I4": -0.23}, "mean_basin_volumes_Å3": {"Hg": 26.0, "C": 10.6, "S": 24.9, "I": 44.0}}, "ground_state": {"method": "r²SCAN+rVV10", "program": "our DFT code", "energy_above_hull_meV_per_atom": 137, "magnetic_order": "none"}, "notes_on_the_results": {"notes": ["The remaining notes are on the crystal's structure and ground state.", "The ground state's band edges weren't searched for again with spin–orbit coupling, so its gap with that may be too wide."]}, "run_times": {"this_property": ["Our DFT code, r²SCAN+rVV10 single point with Bader charges (44 atoms, 36 k-points): 42 s on 16 vCPUs (AMD EPYC)."]}}